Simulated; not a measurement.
{"formula": "Ba5PtAu2O", "space_group": "Cmc2_1", "property": "Mössbauer parameters", "of": {"nucleus": "197Au"}, "method": {"name": "r²SCAN", "program": "dft", "known_error": "Those of linear gold(I) were 11 to 38% too small, and those of square-planar gold(III) up to 1.9 mm/s off, most of all where the measured one is near zero."}, "notes": ["Spin–orbit coupling is left out, which can move the gradients at and beside Pt and Au. In our tests it moved some heavy elements' by next to nothing, and Bi's in Bi₂Se₃ by over half.", "The line was fitted to shifts from −1.47 to +2.45 mm/s, so one outside that range may be further off."], "values": {"sites": {"Au1": {"isomer_shift_mm_per_s": null, "quadrupole_splitting_mm_per_s": -0.55, "Vzz_1e21_V_per_m2": -4.76, "asymmetry": 0.77, "Vzz_axis": "at 61° to its shortest bond (to Ba)"}, "Au2": {"isomer_shift_mm_per_s": null, "quadrupole_splitting_mm_per_s": -1.49, "Vzz_1e21_V_per_m2": -13.6, "asymmetry": 0.47, "Vzz_axis": "at 81° to its shortest bond (to Ba)"}}}, "structure": {"cell": {"a": 4.551, "b": 19.596, "c": 14.023}, "sites": [["Ba", "4a", 0, 0.0066, 0], ["Ba", "4a", 0, 0.1543, 0.2502], ["Ba", "4a", 0, 0.1748, 0.6173], ["Ba", "4a", 0, 0.2084, 0.9192], ["Ba", "4a", 0, 0.469, 0.2332], ["Pt", "4a", 0, 0.3091, 0.2716], ["Au", "4a", 0, 0.37, 0.5714], ["Au", "4a", 0, 0.3873, 0.9182], ["O", "4a", 0, 0.0462, 0.6537]], "relaxed_in": "r²SCAN", "starting_structure": "a calculated one from the Alexandria database"}, "ground_state": {"method": "r²SCAN", "program": "dft", "energy_above_hull_meV_per_atom": 42, "magnetic_order": "none"}, "notes_on_the_results": {"notes": ["The parameters are for atoms at rest. Velocities are for the γ ray of 77.3 keV. The splitting has the sign of eQVzz, for the ground level's tabulated quadrupole moment Q of +547 mb (Stone, IAEA, INDC(NDS)-0833, 2021). A site's number counts its element's sites in the structure's order.", "At Au1 the isomer shift comes out as +7.49 mm/s.", "At Au2 the isomer shift comes out as +7.15 mm/s.", "By Löwdin's projections in the DFT code, Au1's d orbitals hold 9.75 electrons, and dxy + dx²−y² − (dxz + dyz)/2 − dz² is 0.00, with z along the axis of Vzz; Au2's d orbitals hold 9.74 electrons, and dxy + dx²−y² − (dxz + dyz)/2 − dz² is 0.00, with z along the axis of Vzz. These counts move charge from anions to cations, so they compare only between sites with like neighbours, and to about 0.03 electron. A positive imbalance makes Vzz more positive, but uneven p orbitals, which aren't counted, often outweigh it.", "The isomer shift is against a source in Pt, from the density at the nucleus by a straight line that is fitted to the measured shifts of 12 sites. It misses those by nearly a fifth of their range, so the shift isn't given as a value."]}, "run_times": {"this_property": ["r²SCAN single point with electric field gradients (18 atoms, 432 k-points): 96 s on 16 vCPUs (Intel Xeon).", "r²SCAN single point with electric field gradients on a coarser k-mesh as a check (18 atoms, 180 k-points): 4.1 min on 4 vCPUs (Intel Xeon).", "r²SCAN single point (18 atoms, 180 k-points): 62 s on 16 vCPUs (Intel Xeon).", "Together these used 58 vCPU-minutes."]}}